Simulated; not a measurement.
{"property": "how strain changes a hop's barrier", "host": "wurtzite GaN", "formula": "GaN", "defect": "an interstitial Zn", "symbol": "Zn_i", "method": "Plane-wave PAW DFT, in a supercell of 156 sites with one k-point away from Γ, Gaussian smearing of 0.01 eV and no symmetry, at 0 K and without vibrations, dispersion or spin–orbit coupling. The starts are the lowest form and the highest saddle of the lowest path for long-range travel that a search with elastic bands had found in r²SCAN, without strain and with an older build. r²SCAN relaxed the atoms to 0.005 eV/Å without strain, and to 0.01 at each strain of the series. The saddle, to twice those forces, came from a minimum-mode search that tested its curvature and order once but not its ends, and was mostly followed by relaxations across that mode and our own Newton steps along it. HSE06 and PBEsol each moved the atoms again, without strain. Each method has its own lattice and elastic constants, and its cutoff's middle is 570 eV in r²SCAN, 510 eV in HSE06 and 510 eV in PBEsol. Each relaxed cell was searched for lower electronic states. A strained one starts from the unstrained structure and magnetic order, so another form may come lower under strain. Dipoles come from the stress less the perfect supercell's, averaged over the defect's own symmetry. Charged formation energies have Kumagai and Oba's correction, with r²SCAN's static permittivity and its slope in the strain. Their dipoles take the band edge's own slope, in place of the program's estimated offset. A barrier is a plain difference of energies.", "known_error": "This kind missed its check against measurements. The main methods missed five measured migration volumes, all small, by 93% of their mean size on average. Only one was in a host with a gap, germanium, where r²SCAN has the right sign but over twice the size. No saddle's anisotropy was checked. A migration volume can depend on the supercell's size, mostly in oxides and Ge. In r²SCAN a larger supercell changed 13 of 77 migration volumes by over 10% and 0.5 Å³, with a median of 19% among those. Ten of them were among the 32 in oxides, and two among the five in Ge.", "definitions": "Strain and stress are positive in tension. The conventional cell's a lies along x and its b in the plane of x and y, and tensors are listed as xx, yy, zz, yz, xz and xy. The elastic dipole is minus the formation energy's slope in the strain, with the atoms' chemical potentials fixed. The relaxation volume is that energy's slope in the pressure, where 1 Å³ is 6.24 meV/GPa. It's the crystal's change of volume at a fixed number of sites. An atom's listed neighbours are only its nearest, and may leave out bonds that are over about a tenth longer. A charged defect's values depend on where its electrons go, and have the Fermi level tied to the valence band's top unless they name the conduction band. Where a strain splits either edge, dipoles and slopes take its mean. The barrier is the saddle's energy over the lowest form's, which needn't lie beside it, and leaves out the defect's formation. The migration dipole is the saddle's less the mean over the lowest form's orientations, and a positive migration volume means that pressure raises the barrier. Under biaxial strain the crystal is a film on the named plane with a free face, and under uniaxial stress a bar along the named direction with free sides, both by linear elasticity. Slopes are for the printed orientation under each equivalent plane or direction. The series takes at each sign the one that lowers the energy most, as if the defect could turn, and does so for the form and the saddle separately, so it gives the easiest copy of this hop, which needn't be enough for long-range travel. The barrier's slopes hold only while a strain splits the lowest form's orientations by less than kT.", "notes": ["Another path's top lay within 0.15 eV of this saddle, and could come lower under strain.", "This charge needn't be the stable one at a given Fermi level.", "Without strain, one such path runs only within one plane, or any equivalent one, and the search found none as low that spreads further."], "host_crystal": {"space_group": "P6_3mc", "a_b_c_Å": {"r²SCAN": [3.184, 3.184, 5.184], "HSE06": [3.185, 3.185, 5.178], "PBEsol": [3.183, 3.183, 5.185]}, "volume_per_atom_Å3": {"r²SCAN": 11.38, "HSE06": 11.37, "PBEsol": 11.37}, "bulk_modulus_GPa": {"r²SCAN": 196, "HSE06": 199, "PBEsol": 189}, "elastic_constants_in_r²SCAN_GPa": {"C11": 362, "C12": 133, "C13": 94, "C33": 400, "C44": 98, "C66": 115}, "band_gap_eV": {"r²SCAN": 2.37, "HSE06": 3.22, "PBEsol": 1.89}, "gap_under_pressure_meV_per_GPa": {"r²SCAN": 35.7, "HSE06": 38.6, "PBEsol": 34.9}}, "lowest_form": {"charge": 2, "net_spin_μB": 0, "structure_in_r²SCAN": {"point_group_within_0.1_Å": "3m", "in_words": "One Zn lies between the sites, with 3 N at 2.00 Å and 6 Ga at 2.37 to 2.53 Å.", "nearest_atoms_Å": ["Zn 0.00 0.00 0.00", "N -1.58 -0.91 0.82", "N 1.58 -0.91 0.82", "N 0.00 1.82 0.82", "Ga -1.74 -1.00 -1.27", "Ga 1.74 -0.99 -1.27", "Ga 0.00 2.00 -1.26", "Ga 0.00 -1.97 1.58", "Ga -1.71 0.99 1.57", "Ga 1.71 0.99 1.58"]}, "Bader_charges_and_volumes_in_r²SCAN": "Zn +1.06 e and 8.2 Å³; the perfect host's Ga +1.67 e and 9.2 Å³; the perfect host's N -1.67 e and 13.6 Å³", "elastic_dipole_eV": {"r²SCAN": [18.4, 18.4, 11.6, 0.0, 0.0, 0.0], "HSE06": [17.7, 17.7, 10.9, 0.0, 0.0, 0.0], "PBEsol": [18.0, 18.0, 11.2, 0.0, 0.0, 0.0]}, "relaxation_volume_Å3": {"r²SCAN": 13.1, "HSE06": 12.4, "PBEsol": 13.3}, "relaxation_volume_with_the_Fermi_level_at_the_conduction_band_Å3": {"r²SCAN": 24.6, "HSE06": 24.8, "PBEsol": 24.5}}, "saddle": {"charge": 2, "net_spin_μB": 0, "structure_in_r²SCAN": {"point_group_within_0.1_Å": "1", "in_words": "One Zn lies between the sites, with 3 N at 1.84 to 2.01 Å and 3 Ga at 2.24 to 2.47 Å. One Ga lies between the sites, with 3 N at 1.81 to 2.02 Å and 1 Zn at 2.24 Å. A site of Ga, which in the perfect crystal has 4 neighbours at a mean 1.95 Å, is empty, with 2 N at 1.95 to 1.96 Å and 2 N at 2.19 to 2.32 Å from its middle. The host's other largest moves are Ga by 0.39 Å and N by 0.38 Å.", "nearest_atoms_Å": ["Ga 0.50 -0.49 0.78", "Zn -0.35 0.52 -1.02", "N -0.10 -0.06 2.43", "N -2.04 1.06 -0.56", "N -0.10 -1.88 -0.38", "N 1.48 0.85 -0.37", "N -0.17 0.01 -2.96", "Ga -2.05 1.03 -2.56", "Ga 1.57 0.92 -2.52"]}, "Bader_charges_and_volumes_in_r²SCAN": "Zn +0.98 e and 9.8 Å³; Ga +1.51 e and 9.5 Å³", "elastic_dipole_eV": {"r²SCAN": [25.1, 19.9, 18.2, -2.1, 2.2, -3.1], "HSE06": [25.1, 19.3, 17.8, -2.2, 2.2, -3.2], "PBEsol": [24.2, 19.4, 17.2, -2.0, 2.0, -2.9]}, "relaxation_volume_Å3": {"r²SCAN": 17.2, "HSE06": 16.7, "PBEsol": 17.2}, "relaxation_volume_with_the_Fermi_level_at_the_conduction_band_Å3": {"r²SCAN": 28.6, "HSE06": 29.0, "PBEsol": 28.4}}, "hop": {"largest_moves_between_its_ends": "Zn by (-1.6, -2.8, 0.0) Å", "barrier_eV": {"r²SCAN": 1.07, "HSE06": 1.14, "PBEsol": 1.01}, "migration_dipole_eV": {"r²SCAN": [6.8, 1.5, 6.7, -2.1, 2.2, -3.1], "HSE06": [7.4, 1.6, 6.9, -2.2, 2.2, -3.2], "PBEsol": [6.2, 1.4, 6.1, -2.0, 2.0, -2.9]}, "migration_volume_Å3": {"r²SCAN": 4.1, "HSE06": 4.3, "PBEsol": 3.9}, "slopes_of_the_barrier": {"meV_per_%_of_biaxial_strain": {"(0 0 1)": {"r²SCAN": -52, "HSE06": -57, "PBEsol": -47}}, "meV_per_%_of_strain_under_uniaxial_stress": {"[1 0 0]": {"r²SCAN": -52, "HSE06": -58, "PBEsol": -48}, "[1 1 0]": {"r²SCAN": 35, "HSE06": 36, "PBEsol": 33}, "[0 1 0]": {"r²SCAN": -36, "HSE06": -37, "PBEsol": -33}}}, "classical_rates_with_an_assumed_prefactor_of_1e13_per_s": {"at_400_°C": {"log10_of_hops_per_s": {"r²SCAN": 5.0, "HSE06": 4.5, "PBEsol": 5.4}, "factor_at_1_GPa_of_pressure": {"r²SCAN": 0.64, "HSE06": 0.63, "PBEsol": 0.66}, "range_of_the_methods_in_decades": 1.0}, "at_1000_°C": {"log10_of_hops_per_s": {"r²SCAN": 8.8, "HSE06": 8.5, "PBEsol": 9.0}, "factor_at_1_GPa_of_pressure": {"r²SCAN": 0.79, "HSE06": 0.78, "PBEsol": 0.8}, "range_of_the_methods_in_decades": 0.5}}}, "agreement_of_the_methods": "Each of the defect's volumes and slopes has 3 methods. Of the 9 that aren't close to zero, they agree on every sign, and their range is a median 9% of the largest size.", "series_in_r²SCAN": {"hydrostatic_pressure": {"volume_change_%": [-1.5, 0.0, 1.5], "pressure_GPa": [3.05, 0.0, -2.84], "lowest_form": {"mean_distance_from_Zn_to_its_3_nearest_N_Å": [1.998, 2.0, 2.002]}, "saddle": {"mean_distance_from_Zn_to_its_3_nearest_N_Å": [1.934, 1.94, 1.949]}, "barrier_eV": [1.148, 1.072, 0.998]}, "biaxial_strain_on_(0 0 1)": {"strain_%": [-2.0, -1.0, 0.0, 1.0, 2.0], "stress_GPa": [-9.67, -4.67, 0.0, 4.32, 8.31], "volume_change_per_unit_strain": 1.53, "lowest_form": {"mean_distance_from_Zn_to_its_3_nearest_N_Å": [1.978, 1.989, 2.0, 2.011, 2.022]}, "saddle": {"mean_distance_from_Zn_to_its_3_nearest_N_Å": [1.921, 1.929, 1.94, 1.955, 1.982]}, "barrier_eV": [1.171, 1.124, 1.072, 1.02, 0.968]}, "uniaxial_stress_along_[1 0 0]_unless_another_is_named": {"strain_%": [-1.0, 0.0, 1.0], "stress_GPa": [-3.1, 0.0, 2.98], "volume_change_per_unit_strain": 0.52, "lowest_form": {"mean_distance_from_Zn_to_its_3_nearest_N_Å": [1.997, 2.0, 2.004]}, "saddle": {"direction": ["[1 1 0]", null, "[1 0 0]"], "mean_distance_from_Zn_to_its_3_nearest_N_Å": [1.941, 1.94, 1.949]}, "barrier_eV": [1.037, 1.072, 1.022]}}, "run_times": ["r²SCAN relaxation and search for lower states of the perfect supercell, in the DFT code (156 atoms): 181 s on 8 vCPUs (AMD EPYC).", "r²SCAN relaxation and search for lower states, in the DFT code (157 atoms): 277 s on 8 vCPUs (AMD EPYC).", "r²SCAN relaxations and searches for lower states under strain of the perfect supercell, in the DFT code, 4 runs (156 atoms): 207 to 513 s each on 8 vCPUs (AMD EPYC).", "r²SCAN relaxations and searches for lower states under strain, in the DFT code (157 atoms): 1,924 s on 8 vCPUs (AMD EPYC).", "r²SCAN saddle search and search for lower states, in the DFT code (157 atoms): 949 s on 8 vCPUs (AMD EPYC).", "r²SCAN saddle searches and searches for lower states under strain, in the DFT code (157 atoms): 2,387 s on 8 vCPUs (AMD EPYC).", "HSE06 relaxation and search for lower states of the perfect supercell, in the DFT code (156 atoms): 30 s on one H200.", "HSE06 relaxation and search for lower states, in the DFT code (157 atoms): 32 s on one H200.", "HSE06 saddle search and search for lower states, in the DFT code (157 atoms): 41 s on one H200.", "PBEsol relaxation and search for lower states of the perfect supercell, in the DFT code (156 atoms): 77 s on 8 vCPUs (AMD EPYC).", "PBEsol relaxation and search for lower states, in the DFT code (157 atoms): 147 s on 8 vCPUs (AMD EPYC).", "PBEsol saddle search and search for lower states, in the DFT code (157 atoms): 181 s on 8 vCPUs (AMD EPYC)."]}